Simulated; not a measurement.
{"formula": "GdCl2F", "space_group": "C2/c", "property": "refractive index and optical absorption", "method": {"name": "r²SCAN by independent particles, moved to HSE06's gap, without excitons, local fields, phonons or spin–orbit coupling", "program": "dft", "known_error": "We have no test on magnets, and in our tests on 54 other crystals with direct gaps over 1.2 eV, it missed the refractive index measured below the gap by 3% on average."}, "notes": ["In a magnet one shift for all transitions is crude, and those within an ion's own shell, which colour many such crystals, are missing. r²SCAN misplaces the f levels of Gd, so the transitions from or to them are unreliable.", "The onsets rest on HSE06's gap, which is too narrow in such halides, and leave out excitons, which lower a real edge and so take back part of that error. In our tests on five, that gap lay from 1.5 eV under the measured edge of absorption to 0.3 above it.", "The remaining notes are on the crystal's structure and ground state.", "The gap of a halide in r²SCAN is typically 25 to 35% too narrow, by our tests.", "r²SCAN can choose the wrong magnetic order, or give one to a crystal that really has none."], "caution": "The crystal's structure or ground state is in some doubt; see the notes after the results.", "values": {"refractive_index_at_long_wavelengths": 1.75, "electronic_permittivity": 3.06, "refractive_index_at_589_nm": 1.77, "refractive_index_at_589_nm_by_polarisation": {"along b": 1.74, "at 11° from c": 1.76, "at 31° from a": 1.8}, "birefringence_at_long_wavelengths": 0.057, "birefringence_at_589_nm": 0.06, "abbe_number": 58, "onset_of_direct_absorption_at_1_per_μm_eV": 6.32, "onset_above_band_gap_eV": 0.04, "onset_of_direct_absorption_at_10_per_μm_eV": 6.67, "direct_absorption_at_589_nm_per_μm": 0, "efficiency_of_an_ideal_solar_cell_0.5_μm_thick_by_direct_absorption_percent": 0.0}, "structure": {"cell": {"a": 8.954, "b": 5.867, "c": 6.897, "beta": 109.81}, "sites": [["Gd", "4e", 0, 0.2333, 0.25], ["Cl", "8f", 0.1898, 0.4728, 0.6062], ["F", "4a", 0, 0, 0]], "relaxed_in": "r²SCAN", "starting_structure": "a guess, made by putting other elements into another crystal's structure, and relaxing or resizing it with learned potentials"}, "ground_state": {"method": "r²SCAN", "program": "dft", "energy_above_hull_meV_per_atom": 0, "magnetic_order": "antiferromagnetic", "kind_of_order_is_decided_in_this_method": false}, "notes_on_the_results": {"notes": ["Every transition is moved up by 2.34 eV, which makes the least direct gap 6.28 eV, as in HSE06. That is also its band gap.", "The transition across r²SCAN's least direct gap is weak: its Kane energy 2|p|²/m is 0.03 eV, as a mean over polarisations. That is summed over the 3 transitions within about 0.03 eV of the lowest. The first transition at that point whose mean Kane energy is 1 eV or more lies 2.83 eV higher.", "The polarisations' onsets lie close together: their spread, from where one reaches 1 per μm to where all do, is 0.06 eV.", "Up to 13 eV, the mean ε₂, smoothed by 0.1 eV, has peaks of 0.65 at 7.3 eV and 5.5 at 10.2 eV.", "The remaining notes are on the crystal's structure and ground state.", "The magnetic order is undecided, since the lowest states are too close to rank with confidence.", "The gap depends on the order: in r²SCAN and on the same k-points, another state, with a net moment of 7.0 μB per formula unit, has a gap that is 0.06 eV narrower."]}, "run_times": {"this_property": ["HSE06 single point with band energies (16 atoms, 16 k-points, bands at 8 k-points, spin-polarised): 48 s on 16 vCPUs (Intel Xeon).", "r²SCAN single point with independent-particle optics (16 atoms, 120 k-points, 191 bands, k·p interpolation between the k-points, spin-polarised): 2.3 min on 16 vCPUs (Intel Xeon).", "r²SCAN single point with independent-particle optics (16 atoms, 120 k-points, 1 k-point for the optics, 82 empty bands, spin-polarised): 94 s on 16 vCPUs (Intel Xeon).", "Together these used 75 vCPU-minutes."]}}